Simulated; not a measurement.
{"formula": "Au7Zn3", "space_group": "C2/m", "property": "Bader charges", "method": {"name": "r²SCAN, with Bader's analysis of the density", "program": "our DFT code", "known_error": "In our tests on over 100 crystals, our DFT code's and VASP's mean charges of an element differed by 0.01 e in the median, and by about 0.3 e at most, in perchlorates, where our DFT code's match a calculation with all the electrons."}, "notes": ["Sites are numbered by element in the order of the structure's list, and are given only where an element's atoms differ by 0.05 e or more.", "A Bader charge is not an oxidation state: in a salt it's usually smaller, and in an alloy it also counts how the atoms share the space.", "Our own script averages the atoms' charges, and gives any maximum of the density on a bond between two like atoms of a non-metal or metalloid to those atoms.", "Electrons between the atoms, as in an electride, count as an atom's unless the density has a maximum there.", "The values leave out spin–orbit coupling."], "values": {"mean_charges_e": {"Au": -0.29, "Zn": 0.68}, "charges_of_unlike_sites_e": {"Au1": -0.29, "Au2": -0.33, "Au3": -0.3, "Au4": -0.25}, "mean_basin_volumes_Å3": {"Au": 18.7, "Zn": 11.2}}, "structure": {"cell": {"a": 14.409, "b": 4.171, "c": 5.622, "beta": 102.7}, "sites": [["Au", "2a", 0, 0, 0], ["Au", "4i", 0.206, 0, 0.6299], ["Au", "4i", 0.3795, 0, 0.1378], ["Au", "4i", 0.4145, 0, 0.6563], ["Zn", "2c", 0, 0, 0.5], ["Zn", "4i", 0.1934, 0, 0.1393]], "relaxed_in": "r²SCAN", "starting_structure": "a calculated one from the Alexandria database"}, "ground_state": {"method": "r²SCAN", "program": "our DFT code", "energy_above_hull_meV_per_atom": 14, "magnetic_order": "none"}, "run_times": {"this_property": ["Our DFT code, r²SCAN single point with Bader charges (10 atoms, 576 k-points): 21 s on 16 vCPUs (AMD EPYC)."]}}